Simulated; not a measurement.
{"formula": "CsSrNdBr6", "space_group": "P-31c", "property": "relaxed structure and formation energy", "method": {"name": "r²SCAN+rVV10", "program": "our DFT code"}, "notes": ["A learned potential took the relaxation's first steps, and DFT finished it. No distortion of lower symmetry was looked for, except any that an order of spins or orbitals brings, so the crystal may be unstable against one.", "The hull is built from a list of measured and predicted phases of these elements, in the same method. Most of those were relaxed by a learned potential and then loosely by DFT, which in a few left the potential's cell as it was.", "Our list of phases has no other structure of this formula, so none was compared.", "Nd is calculated as trivalent, with its 4f electrons held in the core, so their moment and levels are left out. Its PAW file is pslibrary's, regenerated with an added f projector that was set by agreement with VASP.", "Holding 4f in the core leaves false steps in formation energy from one lanthanide to the next. The energy above the hull mostly cancels these steps. A frozen 4f shell overstates the lanthanides' contraction. In our r²SCAN tests against measured cells, insulators' volumes were typically 2% too large with Pr or Nd and 1 to 2% too small with Dy to Tm, against 0.5% too large with Y, La or Lu.", "The gap in r²SCAN+rVV10 is usually too narrow, but the 4f levels that are left out, above all Pr's and Tb's, can really lie inside a wide gap, and make the real one narrower still."], "structure": {"cell": {"a": 7.809, "c": 14.456}, "sites": [["Cs", "2b", 0, 0, 0], ["Sr", "2c", "1/3", "2/3", 0.25], ["Nd", "2d", "2/3", "1/3", 0.25], ["Br", "12i", 0.0132, 0.3928, 0.6318]], "relaxed_in": "r²SCAN+rVV10", "before_relaxation": {"source": "a calculated one from the Alexandria database", "space_group": "P-31c", "cell": {"a": 7.882, "c": 15.535}, "sites": [["Cs", "2b", 0, 0, 0], ["Sr", "2c", "1/3", "2/3", 0.25], ["Nd", "2d", "2/3", "1/3", 0.25], ["Br", "12i", 0.0149, 0.386, 0.641]]}}, "values": {"formation_energy_eV_per_atom": -2.192, "energy_above_hull_meV_per_atom": 69, "band_gap_eV": 4.95, "gap_is_direct": false, "least_direct_gap_eV": 4.96, "density_g_per_cm3": 3.67, "volume_Å3_per_atom": 42.41, "magnetic_order_without_4f_moments": "none", "dimensions_of_bonding": 3, "is_polar": false, "nearest_neighbours_Å": {"Nd–Br": 2.9, "Sr–Br": 3.03, "Cs–Br": 3.57}, "neighbours": {"Cs": "6 Br at 3.57 Å [CsBr₆ octahedron, angles 86 to 94°]", "Sr": "6 Br at 3.03 Å [SrBr₆ octahedron, angles 79 to 100°]", "Nd": "6 Br at 2.90 Å [NdBr₆ octahedron, angles 83 to 101°]", "Br": "1 Nd at 2.90 Å, 1 Sr at 3.03 Å and 1 Cs at 3.57 Å"}, "lowest_mixture_of_other_formulas": [{"formula": "CsNd2Br7", "space_group": "Pnma", "share_of_atoms": 0.556, "formation_energy_eV_per_atom": -2.18, "structure_is_by_analogy": true}, {"formula": "CsSr2Br5", "space_group": "P2_1/c", "share_of_atoms": 0.444, "formation_energy_eV_per_atom": -2.363, "structure_is_by_analogy": true}], "energy_above_that_mixture_meV_per_atom": 69}, "notes_on_the_results": {"notes": ["Through its 6 Br, Sr shares edges with 3 Nd. Through its 6 Br, Nd shares edges with 3 Sr. That count leaves out Cs.", "The formation energy is relative to bcc Cs, fcc Sr (ferromagnetic in r²SCAN+rVV10, unlike the real metal; the moments lower that metal by about 8 meV per Sr atom), double hcp Nd and solid Br₂.", "No moments survive from a start with parallel spins.", "The band gap is indirect, from a point near k = (0.3, 0, 0) to a point near k = (0.24, 0.24, 0.22). At their nearest, the two edges' k-points lie 0.23 Å⁻¹ apart. The least direct gap lies at a point near k = (0.2, 0.2, 0). Here k is in the reciprocal axes of the conventional cell."], "on_the_method": {"known_error": "On compounds with a large volume per atom in our tests, it missed measured formation enthalpies by 0.06 eV per atom and volumes by 1.7% on average. Its competing phases and elements may have used any of our builds. Put on one zero, their energies agreed within 0.13 meV per atom in nine of ten, but about one magnetic run in fifty ended in another state."}}, "run_times": {"relaxation_and_ground_state": ["The learned potential PET-OMat, first guess at the structure, which DFT may not use (18 atoms): 7 s on 4 vCPUs (AMD EPYC).", "Our DFT code, r²SCAN+rVV10 single point (18 atoms, 12 k-points, spin-polarised): 27 s on 4 vCPUs (Intel Xeon).", "Our DFT code, r²SCAN+rVV10 relaxation, 3 runs (18 atoms): from 6 s (75 k-points, 2 steps) to 26 s (12 k-points, 8 steps) on 16 vCPUs, summing to 47 s.", "Our DFT code, r²SCAN+rVV10 single point with band energies, 2 runs (18 atoms, 18 k-points): 8 s (bands at 30 k-points) and 19 s (bands at 25 k-points) on 16 vCPUs.", "Together these used 22 vCPU-minutes."]}}